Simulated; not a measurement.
{"formula": "RbTi2Cl8", "space_group": "P-1", "property": "band gap", "method": {"name": "HSE06, without phonons or spin–orbit coupling", "program": "dft", "known_error": "In our tests on 44 magnetic insulators of 3d metals, HSE06 missed the measured gap, mostly an edge of absorption, by 0.7 eV on average, and was usually too wide."}, "notes": ["The least direct gap is taken within one spin.", "HSE06 can hold up moments and open a false gap in a compound that is really a metal, as many with one d electron or a mixed valence are.", "Coordinates of k are in the reciprocal axes of the conventional cell.", "The remaining notes are on the crystal's structure and ground state.", "r²SCAN+U+rVV10 can choose the wrong magnetic order, or give one to a crystal that really has none.", "A U can give moments to a compound with one d electron that really has none, as it does the metal SrVO₃, and VO₂, whose ions really pair.", "With a U, an order of the d orbitals can distort a crystal far more than it really does."], "caution": "Some of these results are doubtful; see the notes after them.", "structure": {"cell": {"a": 6.37, "b": 6.408, "c": 8.863, "alpha": 90.15, "beta": 90.91, "gamma": 119.12}, "sites": [["Rb", "1a", 0, 0, 0], ["Ti", "2i", 0.3361, 0.6698, 0.2602], ["Cl", "2i", 0.0045, 0.6767, 0.3254], ["Cl", "2i", 0.317, 0.3261, 0.3245], ["Cl", "2i", 0.3266, 0.0044, 0.6734], ["Cl", "2i", 0.3355, 0.6713, 0.0062]], "relaxed_in": "r²SCAN+U+rVV10 (U = 1.4 eV on Ti)", "starting_structure": "a calculated one from the Alexandria database"}, "values": {"band_gap_eV": 0.16, "gap_type": "indirect", "valence_top_at": "zone-boundary point k = (0.5, −0.5, 0)", "conduction_bottom_at": "zone-boundary point k = (0, 0.5, 0)", "least_direct_gap_eV": 0.21, "least_direct_gap_at": "zone-boundary point k = (0.5, 0, 0)", "sizes_of_the_largest_moments_within_atomic_spheres_μB": {"Ti": 0.72}}, "ground_state": {"method": "r²SCAN+U+rVV10", "program": "dft", "energy_above_hull_meV_per_atom": 127, "band_gap_eV": 0.0, "magnetic_order": "ferromagnetic", "kind_of_order_is_decided_in_this_method": false}, "notes_on_the_results": {"notes": ["Those differ slightly, which adds to the error of any difference between the runs, and can by itself fail a check.", "Both edges belong to the majority spin.", "HSE06 was started in more than one way, since it can stay in whichever state of an open shell it begins with.", "The run that is given began from a filling of the orbitals that a search in PBEsol+U had found, with a U on the d or f orbitals in its semilocal first stage alone.", "It ends 1.0 meV per atom below the state that HSE06 reaches from r²SCAN+U+rVV10's moments alone, on the same structure.", "Its orbitals have less symmetry than the structure, which wasn't relaxed in that state.", "A distortion would probably widen the gap, and an edge may lie at only some of the k-points that the structure makes equivalent.", "Another state of the electrons lies only 1.0 meV per atom above this one in HSE06, and has no gap, so the result hangs on a very small difference in energy.", "The remaining notes are on the crystal's structure and ground state.", "The crystal's relaxation moved far from the starting structure.", "The crystal's relaxation began in space group P-3m1 with 11 atoms in the primitive cell, and didn't keep that symmetry.", "The magnetic order is undecided, since the lowest states are too close to rank with confidence.", "The ground state's Fermi level lies less than 0.1 eV above a gap of about 2.9 eV, with 1 electron between them for every 11 atoms, and about 0.1 eV below a gap of about 0.8 eV, with 1 hole between them for every 11 atoms.", "The crystal comes out as a metal with its U, which suits insulators: a U favours moments, and an order of charges or orbitals that would open a gap can be missed."]}, "run_times": {"this_property": ["HSE06 single point with band energies, 2 runs (11 atoms, 60 k-points, bands at 12 k-points, spin-polarised): 69 to 89 s each on 32 vCPUs (Intel Xeon).", "PBEsol+U single point, 2 runs (11 atoms, 12 k-points, spin-polarised): 12 to 13 s each on 4 vCPUs (Intel Xeon).", "PBEsol+U search for the lowest filling of the orbitals (11 atoms, 12 k-points, spin-polarised, light settings): 4.1 min on 4 vCPUs (Intel Xeon).", "HSE06 single point with band energies (11 atoms, 60 k-points, bands at 7 k-points, spin-polarised): 13 min on 32 vCPUs (Intel Xeon).", "Together these used 8.8 vCPU-hours."]}}